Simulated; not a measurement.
{"formula": "Li3Ag2Ge3", "space_group": "Pn-3m", "property": "orbital make-up of the electronic states", "method": {"name": "r²SCAN, with Löwdin's projections of the states", "program": "our DFT code", "known_error": "In our tests on 61 crystals, our DFT code and VASP agreed within 0.05 eV on a centre and 1 point on a share nine times in ten, but another choice of orbitals often changes a share by 10 to 60% of itself, and typically moves a centre by 0.1 eV, or by 0.3 for an early metal's d and 0.7 for a metal's p."}, "notes": ["Our DFT code projects the states on free atoms' orbitals, made orthogonal by Löwdin's method, and our own script averages over energy, so counts and shares are approximate.", "A shell's centre is the mean energy of the middle 80% of its filled states, over all its element's atoms, and its marks are the means around their 10% and 90% points. Its count includes its share of the bonds, so a formally empty shell has one too.", "Energies are from the Fermi level, and states are counted down to −12 eV, or −17 for Ge 4s and Ge 4p. A shell may have gaps between its marks, so its centre is a mean and needn't be a level. Weight in a distant band can pull a mark far out, and the centre too.", "Densities of states are of both spins, and are converged to about 5%, except beside narrow peaks and in dips. Those at the Fermi level are averaged over about 0.1 eV, so beside a steep edge they take in its tail.", "The rest of the states lies in shells that aren't named, such as most elements' outer s, or in no orbital, as between the atoms. Most metals' empty p shells aren't projected on, so their neighbours' counts and shares take in part of that weight."], "structure": {"origin_choice": 2, "cell": {"a": 6.378}, "sites": [["Li", "2a", 0.25, 0.25, 0.25], ["Li", "4b", 0, 0, 0], ["Ag", "4c", 0.5, 0.5, 0.5], ["Ge", "6d", 0.25, 0.75, 0.75]], "relaxed_in": "r²SCAN", "starting_structure": "a calculated one from the Materials Project"}, "values": {"filled_shells": {"Ag 4d": {"electrons_per_atom": 9.7, "centre_eV": -5.66, "lower_mark_eV": -6.3, "upper_mark_eV": -4.5}, "Ge 4s": {"electrons_per_atom": 1.7, "centre_eV": -8.42, "lower_mark_eV": -10.7, "upper_mark_eV": -2.5}, "Ge 4p": {"electrons_per_atom": 3.2, "centre_eV": -3.2, "lower_mark_eV": -6.8, "upper_mark_eV": -0.9}}, "states_at_the_fermi_level_per_eV_per_atom": 0.18, "mean_states_per_eV_per_atom_in_ranges_from_the_fermi_level": {"−1.5 to 0 eV": 0.25, "−0.3 to 0 eV": 0.1, "0 to 0.3 eV": 0.24, "0 to 1.5 eV": 0.27}, "shares_at_the_fermi_level_percent": {"Ge 4p": 59, "Ag 4d": 9, "Ge 4s": 7, "the rest": 24}, "states_at_the_fermi_level_per_eV_per_atom_of_its_element": {"Ag 4d": 0.066, "Ge 4s": 0.035, "Ge 4p": 0.29}}, "ground_state": {"method": "r²SCAN", "program": "our DFT code", "energy_above_hull_meV_per_atom": 127, "magnetic_order": "none"}, "notes_on_the_results": {"notes": ["Within 1.5 eV of the Fermi level the density of states, per eV and atom and averaged over about 0.1 eV, is highest (0.37) at +0.30 eV. Within 1.5 eV of the Fermi level it is lowest (0.097) at −0.15 eV."]}, "run_times": {"this_property": ["Our DFT code, r²SCAN single point with density of states (16 atoms, 6×6×6 k-mesh, 11×11×11 k-mesh for the density of states): 14 s on 16 vCPUs (AMD EPYC)."]}}